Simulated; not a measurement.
{"formula": "Cu2ZnSiTe2S2", "space_group": "C2", "property": "point defect", "of": {"defect": "Al on Si's site"}, "method": {"name": "r²SCAN supercell at one k-point, searched from several starting structures in PBEsol, corrected for its size, and set against HSE06's band edges", "program": "VASP 6.6.1, with our DFT code for the band edges and the permittivity, and pydefect 0.10.1 for the correction", "known_error": "Twenty-four acceptors' levels were 0.26 eV from measured ones on average, and mostly too deep; formation energies were 0.5 eV off for Schottky and Frenkel pairs, nearly all in halides, and a like calculation of neutral oxygen vacancies was 0.8 eV off."}, "notes": ["Charges from +1 to −1 were calculated, in a supercell of 48 atoms whose images lie 10.5 Å apart. There, at one mean-value k-point, away from Γ, VASP relaxed eight defect structures with PBEsol, and then, with r²SCAN, the best at each charge that the defect held. A relaxation stops, often at its first step in the second functional, once it is predicted to gain under 4 meV more in the first or 8 meV in the second, and that gain is counted. One that runs out of steps may have up to 50 meV left. The size correction (after Kumagai and Oba) uses a static permittivity of 10.8 to 11.4 by axis.", "Only the nearest neighbours are listed, so longer bonds may be left out.", "The remaining notes are on the crystal's structure and ground state.", "r²SCAN puts Cu's and Ag's filled d levels too high, so such a compound's gap is typically 0.6 to 1.1 eV too narrow, and can close."], "caution": "Some of these results are doubtful; see the notes after them.", "structure": {"cell": {"a": 12.405, "b": 5.602, "c": 5.575, "beta": 115.35}, "sites": [["Cu", "4c", 0.2496, 0, 0.3062], ["Zn", "2a", 0, 0.4745, 0], ["Si", "2b", 0, 0.0402, 0.5], ["Te", "4c", 0.1335, 0.7689, 0.871], ["S", "4c", 0.1192, 0.245, 0.383]], "relaxed_in": "r²SCAN", "starting_structure": "a calculated one from the Open Quantum Materials Database"}, "values": {"host_band_gap_eV": 1.78, "stable_charges": [0, -1], "transition_levels": [{"charges": "0/-1", "above_valence_band_eV": 0.08, "below_conduction_band_eV": 1.7, "kind": "shallow acceptor"}], "formation_energy_with_fermi_level_at_valence_band_top_eV": {"0": 0.98, "-1": 1.06}, "formation_energy_with_fermi_level_in_mid_gap_eV": 0.17, "growth_for_these_energies": {"favours_the_defect": "most", "chemical_potentials_from_elements_at_0_K_eV": {"Al": -1.73, "Si": -0.18}, "in_equilibrium_with": ["the phases into which the crystal would decompose, in its place", "solid Cu₄Si from our own calculations", "solid SiS₂ from the Materials Project", "solid ZnTe from the Materials Project", "solid Cu₃SiTe₄ from Alexandria", "solid Cu₂ZnSiS₄ from the Materials Project", "solid CuAlS₂ from the Materials Project"]}}, "ground_state": {"method": "r²SCAN", "program": "our DFT code", "energy_above_hull_meV_per_atom": 54, "magnetic_order": "none"}, "notes_on_the_results": {"notes": ["Aligned by the mean electrostatic potential, HSE06's valence-band top lies 0.55 eV below r²SCAN's, and its conduction-band bottom 0.12 eV above r²SCAN's, whose gap is 1.11 eV with the supercell's settings. These values leave out spin–orbit coupling, which narrows the ground state's gap by 0.07 eV. Unless it is said below, a deep level stays put while those edges move, so its depth changes by that edge's shift.", "The level (0/−1) is shallow: no deeper state of its hole was found by a search that began in PBEsol, and a hydrogen-like model with a calculated band mass of 0.71 free-electron masses binds it by roughly 0.079 eV.", "At a charge of −1, it has 2 S at 2.26 Å and 2 Te at 2.60 Å, where Si had 2 S at 2.18 Å and 2 Te at 2.53 Å.", "These energies put the crystal 54 meV per atom above its competing phases of other formulas, so it is taken as level with them, which narrows the chemical potentials' range or fixes them.", "With the Fermi level at the valence-band top, the formation energy is 1.21 eV at a charge of +1. By these runs that charge is never stable, and in a larger cell the defect may not keep it.", "With the Fermi level less than 0.72 eV below the conduction-band bottom its energy is below zero, so it would form until it had pushed the Fermi level back. No growth is in equilibrium with so unstable a crystal. Its own atoms' chemical potentials are on average 0.05 eV higher than those that are used, and one element's may be many times that, which would shift the formation energies, but not the levels."]}, "run_times": {"this_property": ["Our DFT code, r²SCAN single point (8 atoms, 48 k-points): 9 s on 4 vCPUs (Intel Xeon 6975P-C).", "Our DFT code, HSE06 single point with band energies (8 atoms, 100 k-points, bands at 3 k-points): 2.0 min on 16 vCPUs (AMD EPYC).", "Our DFT code, r²SCAN single point with band energies (8 atoms, 135 k-points, bands at 4 k-points): 13 s on 4 vCPUs (AMD EPYC).", "Our DFT code, r²SCAN DFPT Γ-point phonons, permittivity and Born charges with their ground state (8 atoms, 128 k-points, further k-points of its own for the field's response): 2.9 min on 4 vCPUs (AMD EPYC 9R45).", "pydefect, finite-size charge corrections, 8 runs: 2 to 4 s each on 4 vCPUs, summing to 25 s.", "Its runs, timed or not, include those on the perfect crystal, and any on an element, but not those behind its hull of competing phases."]}}